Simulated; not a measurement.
{"formula": "ScZrRhAu", "space_group": "P4mm", "property": "orbital make-up of the electronic states", "method": {"name": "r²SCAN, with Löwdin's projections of the states", "program": "our DFT code", "known_error": "In our tests on 61 crystals, our DFT code and VASP agreed within 0.05 eV on a centre and 1 point on a share nine times in ten, but another choice of orbitals often changes a share by 10 to 60% of itself, and typically moves a centre by 0.1 eV, or by 0.3 for an early metal's d and 0.7 for a metal's p."}, "notes": ["Our DFT code projects the states on free atoms' orbitals, made orthogonal by Löwdin's method, and our own script averages over energy, so counts and shares are approximate.", "A shell's centre is the mean energy of the middle 80% of its filled states, over all its element's atoms, and its marks are the means around their 10% and 90% points. Its count includes its share of the bonds, so a formally empty shell has one too.", "Energies are from the Fermi level, and states are counted down to −12 eV, or −17 for Sc 3d and Zr 4d. A shell may have gaps between its marks, so its centre is a mean and needn't be a level. Weight in a distant band can pull a mark far out, and the centre too.", "Densities of states are of both spins, and are converged to about 5%, except beside narrow peaks and in dips. Those at the Fermi level are averaged over about 0.1 eV, so beside a steep edge they take in its tail.", "The rest of the states lies in shells that aren't named, such as most elements' outer s, or in no orbital, as between the atoms. Most metals' empty p shells aren't projected on, so their neighbours' counts and shares take in part of that weight.", "The d shell of Sc is wide enough to take in part of the neighbours' states, so its weight in the filled states and at the Fermi level can be too high.", "These states are calculated without spin–orbit coupling, which would split Au 5d."], "caution": "The crystal's structure or ground state is in some doubt; see the notes after the results.", "values": {"filled_shells": {"Sc 3d": {"electrons_per_atom": 1.8, "centre_eV": -2.55, "lower_mark_eV": -5.4, "upper_mark_eV": -0.3}, "Zr 4d": {"electrons_per_atom": 3.0, "centre_eV": -2.33, "lower_mark_eV": -5.3, "upper_mark_eV": -0.2}, "Rh 4d": {"electrons_per_atom": 8.3, "centre_eV": -3.04, "lower_mark_eV": -4.1, "upper_mark_eV": -1.8}, "Au 5d": {"electrons_per_atom": 9.6, "centre_eV": -5.24, "lower_mark_eV": -6.0, "upper_mark_eV": -3.8}}, "states_at_the_fermi_level_per_eV_per_atom": 0.83, "mean_states_per_eV_per_atom_in_ranges_from_the_fermi_level": {"−1.5 to 0 eV": 0.54, "−0.3 to 0 eV": 0.83, "0 to 0.3 eV": 0.77, "0 to 1.5 eV": 0.95}, "shares_at_the_fermi_level_percent": {"Zr 4d": 46, "Sc 3d": 18, "Rh 4d": 14, "Au 5d": 4, "the rest": 18}, "states_at_the_fermi_level_per_eV_per_atom_of_its_element": {"Sc 3d": 0.61, "Zr 4d": 1.54, "Rh 4d": 0.47, "Au 5d": 0.12}}, "structure": {"cell": {"a": 3.171, "c": 7.278}, "sites": [["Sc", "1a", 0, 0, 0], ["Zr", "1a", 0, 0, 0.4667], ["Rh", "1b", 0.5, 0.5, 0.2249], ["Au", "1b", 0.5, 0.5, 0.7458]], "relaxed_in": "r²SCAN", "starting_structure": "a calculated one from the Alexandria database"}, "ground_state": {"method": "r²SCAN", "program": "our DFT code", "energy_above_hull_meV_per_atom": 82, "magnetic_order": "antiferromagnetic", "kind_of_order_is_decided_in_this_method": false}, "notes_on_the_results": {"notes": ["Within 1.5 eV of the Fermi level the density of states, per eV and atom and averaged over about 0.1 eV, is highest (1.41) at +1.00 eV. Within 1.5 eV of the Fermi level it is lowest (0.33) at the lower end of that range.", "The remaining notes are on the crystal's structure and ground state.", "The magnetic order is undecided, since the lowest states are too close to rank with confidence. DFT often gives a metal weak moments that the real one lacks, so this one's may not be real."]}, "run_times": {"this_property": ["Our DFT code, r²SCAN single point with density of states (8 atoms, 363 k-points, 2,205-point k-mesh for the density of states, spin-polarised): 83 s on 16 vCPUs (Intel Xeon)."]}}